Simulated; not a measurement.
{"formula": "SrCaAl", "space_group": "Cmcm", "property": "relaxed structure and formation energy", "method": {"name": "r²SCAN", "program": "dft", "known_error": "On alloys and other crystals with few anions or none in our tests, it missed measured formation enthalpies by 0.05 eV per atom and volumes by 1.5% on average. Its competing phases and elements may have used any of our builds. Put on one zero, their energies agreed within 0.13 meV per atom in nine of ten, but about one magnetic run in fifty ended in another state."}, "notes": ["A learned potential took the relaxation's first steps, and DFT finished it. No distortion of lower symmetry was looked for, except any that an order of spins or orbitals brings, so the crystal may be unstable against one.", "The hull is built from a list of measured and predicted phases of these elements, in the same method. Most of those were relaxed by a learned potential and then loosely by DFT, which in a few left the potential's cell as it was.", "The states at the Fermi level are averaged over about 0.1 eV.", "The formation energy is relative to fcc Sr (ferromagnetic in r²SCAN, unlike the real metal; the moments lower that metal by about 8 meV per Sr atom), fcc Ca and fcc Al.", "Our list of phases has no other structure of this formula, so none was compared."], "caution": "Some of these results are doubtful; see the notes after them.", "values": {"formation_energy_eV_per_atom": -0.155, "energy_above_hull_meV_per_atom": 39, "cohesive_energy_eV_per_atom": 2.64, "band_gap_eV": 0.0, "states_at_fermi_level_per_eV_per_atom": 0.69, "unenhanced_sommerfeld_coefficient_mJ_per_K2_per_mol_of_atoms": 1.63, "density_g_per_cm3": 2.24, "volume_Å3_per_atom": 38.16, "magnetic_order": "ferromagnetic", "kind_of_order_is_decided_in_this_method": false, "net_moment_μB_per_formula_unit": 0.4, "dimensions_of_bonding": 3, "is_polar": false, "nearest_neighbours_Å": {"Al–Al": 2.67, "Ca–Al": 3.24, "Sr–Al": 3.48}, "neighbours": {"Sr": "1 Al at 3.48 Å, 4 Ca at 4.14 Å and 8 Sr (4 at 4.33, 2 at 4.41 and 2 at 4.54 Å)", "Ca": "6 Al (2 at 3.24 and 4 at 3.27 Å), 2 Ca at 3.82 Å and 4 Sr at 4.14 Å", "Al": "2 Al at 2.67 Å (111° apart), 6 Ca (2 at 3.24 and 4 at 3.27 Å) and 1 Sr at 3.48 Å"}, "lowest_mixture_of_other_formulas": [{"formula": "Ca8Al3", "space_group": "P-1", "share_of_atoms": 0.458, "formation_energy_eV_per_atom": -0.185, "structure_is_from": "the Materials Project"}, {"formula": "Sr8Al7", "space_group": "P2_13", "share_of_atoms": 0.446, "formation_energy_eV_per_atom": -0.244, "structure_is_from": "the Materials Project"}, {"formula": "Sr", "share_of_atoms": 0.095}], "energy_above_that_mixture_meV_per_atom": 39}, "structure": {"cell": {"a": 4.544, "b": 22.837, "c": 4.412}, "sites": [["Sr", "4c", 0, 0.1853, 0.25], ["Ca", "4c", 0, 0.4318, 0.25], ["Al", "4c", 0, 0.033, 0.25]], "relaxed_in": "r²SCAN", "before_relaxation": {"source": "a calculated one from the Alexandria database", "space_group": "Cmcm", "cell": {"a": 4.288, "b": 23.048, "c": 4.473}, "sites": [["Sr", "4c", 0, 0.1864, 0.25], ["Ca", "4c", 0, 0.427, 0.25], ["Al", "4c", 0, 0.0337, 0.25]]}}, "notes_on_the_results": {"notes": ["The magnetic order is undecided, since no order with opposed spins was tried. DFT often gives a metal weak moments that the real one lacks, so this one's may not be real."]}, "run_times": {"relaxation_and_ground_state": ["The learned potential PET-MAD, first guess at the structure, which DFT may not use (6 atoms): 10 s on 4 vCPUs (AMD EPYC).", "r²SCAN single point, 4 runs (6 atoms): from 9 s (128 k-points, light settings) to 24 s (128 k-points, spin-polarised, light settings) on 4 vCPUs (AMD EPYC), summing to 64 s.", "r²SCAN relaxation, 3 runs (6 atoms): from 17 s (480 k-points, 8 steps) to 46 s (432 k-points, spin-polarised, 6 steps) on 16 vCPUs (AMD EPYC), summing to 1.7 min.", "r²SCAN relaxation (6 atoms, 160 k-points, 11 steps): 39 s on 4 vCPUs (AMD EPYC).", "r²SCAN single point with band energies (6 atoms, 432 k-points, bands at 177 k-points, spin-polarised): 24 s on 16 vCPUs (AMD EPYC).", "Together these used 41 vCPU-minutes."]}}